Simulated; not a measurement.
{"formula": "Yb2TeO6", "space_group": "P321", "property": "relaxed structure and formation energy", "method": {"name": "r²SCAN", "program": "our DFT code", "known_error": "On oxides and halides in our tests, it missed measured formation enthalpies by 0.07 eV per atom and volumes by 1% on average. Its competing phases and elements may have used any of our builds. Put on one zero, their energies agreed within 0.13 meV per atom in nine of ten, but about one magnetic run in fifty ended in another state."}, "notes": ["A learned potential took the relaxation's first steps, and DFT finished it. No distortion of lower symmetry was looked for, except any that an order of spins or orbitals brings, so the crystal may be unstable against one.", "The values with spin–orbit coupling rest on a further run, with no atom moved and the spins started along c. All the others leave it out. In our tests on six compounds, our DFT code and VASP differed by 0.01 eV per atom on average in the coupling's effect on the formation energy.", "The hull is built from a list of measured and predicted phases of these elements, in the same method. Most of those were relaxed by a learned potential and then loosely by DFT, which in a few left the potential's cell as it was.", "A label such as Yb1 counts that element's sites, in the structure's order.", "The formation energy is relative to fcc Yb, trigonal Te and O₂ molecules.", "A real form can lie above another if it is made at high pressure or temperature. DFT can also misrank two forms, as r²SCAN puts rutile above anatase, and hcp Co above bcc.", "r²SCAN binds trivalent Yb too weakly, by about 0.6 eV for each Yb atom beyond its usual error, and divalent YbCl₂ by 0.4, in our tests against measurement. It also puts Yb's filled 4f levels too high, which narrows the gap of a compound of divalent Yb or closes it.", "Its band edges weren't searched for again with spin–orbit coupling, so its gap with that may be too wide. Its two gaps alone don't show whether spin–orbit coupling has inverted the bands.", "Beside the open 4f shell of trivalent Ce, Eu or Yb, the gap in r²SCAN usually opens at the 4f levels, and was 4 to 8 times too narrow in our tests on five oxides.", "With spin–orbit coupling a gap in r²SCAN is usually too narrow, unless the bands are inverted, so it needn't be nearer the real one than the gap without.", "r²SCAN can choose the wrong magnetic order, or give one to a crystal that really has none."], "caution": "Some of these results are doubtful; see the notes after them.", "structure": {"cell": {"a": 9.014, "c": 5.074}, "sites": [["Yb", "3e", 0.3765, 0, 0], ["Yb", "3f", 0.7141, 0, 0.5], ["Te", "1a", 0, 0, 0], ["Te", "2d", "1/3", "2/3", 0.499], ["O", "6g", 0.0799, 0.2013, 0.2135], ["O", "6g", 0.1316, 0.589, 0.2845], ["O", "6g", 0.2233, 0.463, 0.7149]], "relaxed_in": "r²SCAN", "before_relaxation": {"source": "a calculated one from the Materials Project", "space_group": "P321", "cell": {"a": 9.329, "c": 5.257}, "sites": [["Yb", "3e", 0.3704, 0, 0], ["Yb", "3f", 0.716, 0, 0.5], ["Te", "1a", 0, 0, 0], ["Te", "2d", "1/3", "2/3", 0.5086], ["O", "6g", 0.083, 0.197, 0.2066], ["O", "6g", 0.1367, 0.5824, 0.2973], ["O", "6g", 0.2197, 0.4681, 0.7101]]}}, "values": {"formation_energy_eV_per_atom": -2.523, "energy_above_hull_meV_per_atom": 6, "cohesive_energy_eV_per_atom": 5.12, "band_gap_eV": 0.66, "gap_is_direct": false, "least_direct_gap_eV": 0.69, "density_g_per_cm3": 7.95, "volume_Å3_per_atom": 13.23, "magnetic_order": "ferromagnetic", "kind_of_order_is_decided_in_this_method": false, "net_moment_μB_per_formula_unit": 2.0, "formation_energy_with_spin_orbit_eV_per_atom": -2.542, "band_gap_with_spin_orbit_eV": 0.45, "dimensions_of_bonding": 3, "is_polar": false, "nearest_neighbours_Å": {"Te–O": 1.92, "Yb–O": 2.17}, "neighbours": {"Yb1": "6 O (2 at 2.21, 2 at 2.28 and 2 at 2.31 Å) [YbO₆ octahedron, angles 66 to 107°]", "Yb2": "6 O (2 at 2.17, 2 at 2.23 and 2 at 2.28 Å) [YbO₆ octahedron, angles 71 to 106°]", "Te1 and Te2": "6 O at 1.92 to 1.93 Å [TeO₆ octahedron, angles 81 to 97°]", "O1, O2 and O3": "1 Te at 1.92 to 1.93 Å and 2 Yb at 2.17 to 2.31 Å"}, "shortest_distances_of_other_pairs_Å": {"Yb–Yb": 3.96}, "lowest_mixture_of_other_formulas": [{"formula": "Yb6TeO12", "space_group": "R-3", "share_of_atoms": 0.704, "formation_energy_eV_per_atom": -3.074, "structure_is_by_analogy": true}, {"formula": "TeO3", "space_group": "R-3c", "share_of_atoms": 0.296, "formation_energy_eV_per_atom": -0.932, "structure_is_from": "the Materials Project"}], "energy_above_that_mixture_meV_per_atom": -84}, "notes_on_the_results": {"notes": ["Through its 6 O, Yb1 shares an edge with 1 Te, and corners with 6 Yb (Yb–O–Yb 124 to 125°) and 4 Te. Through its 6 O, Yb2 shares edges with 2 Te, and corners with 6 Yb (Yb–O–Yb 124 to 125°) and 2 Te. Through its 6 O, each Te shares edges with 3 Yb, and corners with 6 Yb.", "The crystal lies 6 meV per atom above another structure of this formula, one built by analogy with a form of Tm₂TeO₆, in space group P2_12_12_1. That structure has a formation energy of −2.529 eV per atom and 12.8 Å³ per atom, and is listed with 36 atoms in its primitive cell. On its own mesh of k-points, that structure's gap is 0.9 eV in r²SCAN (a full calculation may find another magnetic order, and a gap that differs by about 1 eV).", "The relaxed crystal is itself among the listed phases, one from the Materials Project, and the Materials Project or the COD lists a sample in its space group.", "The magnetic order is undecided, since the lowest states are too close to rank with confidence.", "The band gap is indirect, from A to Γ. Both edges of the gap belong to the minority spin. The least direct gap within one spin lies at A."]}, "run_times": {"relaxation_and_ground_state": ["The learned potential PET-MAD, first guess at the structure, which DFT may not use (27 atoms): 15 s on 4 vCPUs (Intel Xeon).", "Our DFT code, r²SCAN single point, with its SCF unconverged (27 atoms, 36 k-points, spin-polarised): 9.0 min on 4 vCPUs (AMD EPYC).", "Our DFT code, r²SCAN single point, with its SCF unconverged, 2 runs (spin-polarised, light settings): 10 min (54 atoms, 36 k-points) and 41 min (108 atoms, 24 k-points) on 16 vCPUs (AMD EPYC).", "Our DFT code, r²SCAN single point, 21 runs (spin-polarised): from 1.8 min (27 atoms, 72 k-points, light settings) to 18 min (54 atoms, 36 k-points, light settings) on 16 vCPUs (AMD EPYC), summing to 2.3 h.", "Our DFT code, r²SCAN single point (27 atoms, 72 k-points, light settings): 53 s on 4 vCPUs (AMD EPYC).", "Our DFT code, r²SCAN single point (108 atoms, 24 k-points, spin-polarised, light settings): 87 min on 32 vCPUs (AMD EPYC).", "Our DFT code, r²SCAN relaxation, 2 runs (27 atoms, 72 k-points, spin-polarised): 4.1 min (2 steps) and 11 min (11 steps) on 16 vCPUs (AMD EPYC).", "Our DFT code, r²SCAN relaxation (108 atoms, 18 k-points, spin-polarised, 4 steps): 3.3 min on 16 vCPUs (AMD EPYC).", "Our DFT code, r²SCAN single point, 5 runs (spin-polarised): from 53 s (27 atoms, 128 k-points) to 7.8 min (108 atoms, 32 k-points) on 16 vCPUs (AMD EPYC), summing to 13 min.", "Our DFT code, r²SCAN single point with band energies, 3 runs (27 atoms, spin-polarised): from 31 s (36 k-points, bands at 12 k-points) to 69 s (128 k-points, bands at 54 k-points) on 16 vCPUs (AMD EPYC), summing to 2.7 min.", "Our DFT code, r²SCAN+SOC single point with band energies (27 atoms, 36 k-points, bands at 12 k-points): 82 s on 16 vCPUs (AMD EPYC).", "Together these used 107 vCPU-hours."]}}